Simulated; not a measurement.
{"formula": "GaAlN2", "space_group": "Pmc2_1", "property": "Pockels effect", "method": {"name": "r²SCAN perturbation theory for χ⁽²⁾, the Raman tensors, the Born charges and the vibrations at Γ, in a clamped cell at 0 K and at low optical frequency", "program": "The DFT code for χ⁽²⁾, the Raman tensors and the refractive indices for the vibrations, the Born charges and the clamped permittivity for the crystal's structure, with our own scripts for combining those by Veithen, Gonze and Ghosez's formula", "known_error": "In our tests on ten bulk crystals with gaps over 1.5 eV in r²SCAN, a main entry was typically 16% from the measured one and 0.6 to 1.3 times it, but three or four times off against films of AlN and GaN, and other entries were rougher."}, "notes": ["r is in Voigt's notation, with x, y and z along a, b and c. Symmetry gives the entries that aren't listed, and all change sign in the inverted crystal.", "Each largest value is over all polarisations of the light and directions of the field. The field's sense, which isn't given, is the one that makes r positive, and its parts' signs follow that.", "A field E changes the refractive index n by −n³rE/2.", "The remaining notes are on the crystal's structure and ground state.", "The gap in r²SCAN is typically 20 to 30% too narrow, by our tests."], "values": {"largest_r_pm_per_V": 1.19, "largest_n3r_pm_per_V": 12.9, "largest_n3r_over_the_permittivity_along_the_field_pm_per_V": 1.33, "of_the_largest_r": {"light_polarised": "along c", "field": "along c", "electrons_part_pm_per_V": -0.02, "ions_part_pm_per_V": 1.22, "clamped_permittivity_along_the_field": 9.71, "vibrations_that_give_most": [{"frequency_cm-1": 581, "part_pm_per_V": 1.16, "kinetic_energy": "76% on N and 19% on Al"}]}, "r_pm_per_V": {"r33": 1.19, "r13": -0.5, "r23": -0.48, "r51": -0.27, "r42": -0.21}, "electrons_parts_pm_per_V": {"r33": -0.02, "r13": 0.16, "r23": 0.22, "r51": 0.15, "r42": 0.21}, "ions_parts_pm_per_V": {"r33": 1.22, "r13": -0.65, "r23": -0.7, "r51": -0.42, "r42": -0.42}, "refractive_indices_for_light_polarised": {"along a": 2.174, "along b": 2.172, "along c": 2.209}}, "structure": {"cell": {"a": 3.145, "b": 5.438, "c": 5.093}, "sites": [["Ga", "2a", 0, 0.1683, 0], ["Al", "2b", 0.5, 0.3342, 0.4995], ["N", "2a", 0, 0.1734, 0.385], ["N", "2b", 0.5, 0.3404, 0.8712]], "relaxed_in": "r²SCAN", "starting_structure": "an ordered model of a disordered alloy, made by putting other elements into a structure from the Materials Project or the Crystallography Open Database and relaxing it with the learned potential PET-OMat"}, "ground_state": {"method": "r²SCAN", "program": "dft", "energy_above_hull_meV_per_atom": 3, "magnetic_order": "none"}, "notes_on_the_results": {"notes": ["The electrons' response keeps r²SCAN's own gap, which is about 3.6 eV on its k-mesh, though a mesh can miss the band edges. The cell is clamped, as above its acoustic resonances, so the part that a piezoelectric strain adds is left out.", "The product n³r is largest for about the same light and field as r.", "The ratio of n³r to the clamped permittivity along the field is largest for about the same light and field as r.", "The structure was relaxed with older ones. The vibrations and the Born charges have the older ones too."]}, "run_times": {"this_property": ["r²SCAN DFPT Γ-point phonons, permittivity and Born charges with their ground state (8 atoms, 108 k-points, 108-point k-mesh for the density and further k-points of its own for the field's response): 10 s on 16 vCPUs (AMD EPYC).", "r²SCAN DFPT Raman tensors and χ⁽²⁾ with their ground state (8 atoms, 45 k-points, further k-points of its own for the field's response): 51 s on 16 vCPUs (Intel Xeon).", "Together these used 16 vCPU-minutes."]}}